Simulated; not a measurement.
{"formula": "RbTl2PaSe4", "space_group": "P2/m", "property": "relaxed structure and formation energy", "method": {"name": "r²SCAN+rVV10", "program": "dft", "known_error": "On compounds of Pa to Cm in our tests, with or without rVV10, it missed over 50 measured formation enthalpies by 0.07 to 0.08 eV per atom and 147 volumes by 2.2% on average. Its competing phases and elements may have used any of our builds. Put on one zero, their energies agreed within 0.13 meV per atom in nine of ten, but about one magnetic run in fifty ended in another state."}, "notes": ["A learned potential took the relaxation's first steps, and DFT finished it. No distortion of lower symmetry was looked for, except any that an order of spins or orbitals brings, so the crystal may be unstable against one.", "The values with spin–orbit coupling rest on a further run, with no atom moved. All the others leave it out. With Pa to Cm we haven't tested the coupling's effect on the formation energy against measurement, and it can differ much between functionals and between programs.", "The hull is built from a list of measured and predicted phases of these elements, in the same method. Most of those were relaxed by a learned potential and then loosely by DFT, which in a few left the potential's cell as it was.", "In our tests the cohesive energies of Th to Cm missed by up to 1 eV per atom.", "Without spin–orbit coupling, which lowers free atoms of Tl, Pb, Bi and Po, the cohesive energy is too high.", "A label such as Tl1 counts that element's sites, in the structure's order.", "The formation energy is relative to bcc Rb, hcp Tl, tetragonal Pa and trigonal Se.", "Our list of phases has no other structure of this formula, so none was compared.", "Few compounds of Pa have been made, so a missing competing phase is likelier than usual.", "Protactinium has no stable isotope, so this crystal is radioactive.", "Its two gaps alone don't show whether spin–orbit coupling has inverted the bands.", "Without spin–orbit coupling, a narrow gap in r²SCAN+rVV10 of a compound of Sb, Te, Hg or Tl can be too wide as well as too narrow.", "With spin–orbit coupling a gap in r²SCAN+rVV10 is usually too narrow, unless the bands are inverted, so it needn't be nearer the real one than the gap without."], "caution": "Some of these results are doubtful; see the notes after them.", "structure": {"cell": {"a": 7.872, "b": 4.309, "c": 7.996, "beta": 108.5}, "sites": [["Rb", "1a", 0, 0, 0], ["Tl", "1e", 0.5, 0.5, 0], ["Tl", "1g", 0.5, 0, 0.5], ["Pa", "1f", 0, 0.5, 0.5], ["Se", "2m", 0.2106, 0, 0.7022], ["Se", "2n", 0.2163, 0.5, 0.3006]], "relaxed_in": "r²SCAN+rVV10", "before_relaxation": {"source": "a calculated one from the Alexandria database", "space_group": "P2/m", "cell": {"a": 8.002, "b": 4.371, "c": 8.16, "beta": 109.39}, "sites": [["Rb", "1a", 0, 0, 0], ["Tl", "1e", 0.5, 0.5, 0], ["Tl", "1g", 0.5, 0, 0.5], ["Pa", "1f", 0, 0.5, 0.5], ["Se", "2m", 0.2089, 0, 0.7003], ["Se", "2n", 0.2118, 0.5, 0.3044]]}}, "values": {"formation_energy_eV_per_atom": -1.117, "energy_above_hull_meV_per_atom": 40, "cohesive_energy_eV_per_atom": 4.02, "band_gap_eV": 0.69, "gap_is_direct": false, "least_direct_gap_eV": 0.97, "density_g_per_cm3": 6.72, "volume_Å3_per_atom": 32.15, "magnetic_order": "none", "formation_energy_with_spin_orbit_eV_per_atom": -1.089, "band_gap_with_spin_orbit_eV": 0.45, "least_direct_gap_with_spin_orbit_eV": 0.82, "dimensions_of_bonding": 3, "is_polar": false, "nearest_neighbours_Å": {"Pa–Se": 2.68, "Tl–Se": 3.15, "Rb–Se": 3.27}, "neighbours": {"Rb": "6 Se (4 at 3.27 and 2 at 3.30 Å) [RbSe₆ octahedron, angles 75 to 105°]", "Tl1": "6 Se (4 at 3.47 and 2 at 3.76 Å) [TlSe₆ octahedron, angles 77 to 103°]", "Tl2": "6 Se (4 at 3.15 and 2 at 3.18 Å) [TlSe₆ octahedron, angles 76 to 104°]", "Pa": "6 Se (2 at 2.68 and 4 at 2.88 Å) [PaSe₆ octahedron, angles 83 to 97°]", "Se1": "2 Pa at 2.88 Å (97° apart), 3 Tl (1 at 3.18 and 2 at 3.47 Å) and 1 Rb at 3.30 Å", "Se2": "1 Pa at 2.68 Å, 3 Tl (2 at 3.15 and 1 at 3.76 Å) and 2 Rb at 3.27 Å"}, "lowest_mixture_of_other_formulas": [{"formula": "RbPaSe3", "space_group": "Cmcm", "share_of_atoms": 0.625, "formation_energy_eV_per_atom": -1.597, "structure_is_from": "our own calculations"}, {"formula": "Tl2Se", "space_group": "P3", "share_of_atoms": 0.375, "formation_energy_eV_per_atom": -0.424, "structure_is_by_analogy": true}], "energy_above_that_mixture_meV_per_atom": 40}, "notes_on_the_results": {"notes": ["With a gap as narrow as this crystal's, r²SCAN+rVV10 can put the wrong valley lowest, as it does in Ge.", "Through its 6 Se, Tl1 shares edges with 6 Tl and 2 Pa, and corners with 6 Pa. Through its 6 Se, Tl2 shares edges with 6 Tl and 4 Pa. Through its 6 Se, Pa shares edges with 6 Tl and 2 Pa, and corners with 6 Tl. That count leaves out Rb.", "No moments survive from a start with parallel spins.", "The band gap is indirect, from the zone-boundary point k = (0.5, 0, 0) to the zone-boundary point k = (0.5, 0.5, −0.5). The least direct gap lies at the zone-boundary point k = (0.5, 0, 0). Here k is in the reciprocal axes of the conventional cell."]}, "run_times": {"relaxation_and_ground_state": ["The learned potential PET-MAD, first guess at the structure, which DFT may not use (8 atoms): 13 s on 4 vCPUs (Intel Xeon).", "r²SCAN+rVV10 single point, 2 runs (8 atoms): 8 s (36 k-points, spin-polarised) and 10 s (50 k-points) on 4 vCPUs.", "r²SCAN+rVV10 single point (8 atoms, 192 k-points): 9 s on 16 vCPUs (Intel Xeon).", "r²SCAN+rVV10 relaxation, 2 runs (8 atoms): 16 s (144 k-points, 2 steps) and 18 s (72 k-points, 7 steps) on 16 vCPUs (Intel Xeon).", "r²SCAN+rVV10 single point with band energies, 2 runs (8 atoms, 100 k-points): 8 s (bands at 50 k-points) and 16 s (bands at 162 k-points) on 16 vCPUs (Intel Xeon).", "r²SCAN+rVV10+SOC single point with band energies, 2 runs (8 atoms, 50 k-points): 15 s (bands at 12 k-points) and 21 s (with a search for the band edges over many further k-points) on 16 vCPUs (Intel Xeon).", "Together these used 30 vCPU-minutes."]}}